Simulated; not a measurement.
{"material": "PtGa₂ on CdSe(000-1)", "family": "semiconductors under one contact", "design": {"semiconductor": "CdSe", "face": "(000-1)", "contact": "PtGa2"}, "name": "PtGa₂ on CdSe(000-1)", "semiconductor": "CdSe", "semiconductor_face": "(000-1)", "contact": "PtGa2", "contact_structure": "fluorite type", "contact_space_group": "Fm-3m", "spin": "none, so any magnetic order is left out", "terminating_element": null, "segregated_element": null, "method": "Periodic cells of alternating semiconductor and contact, each with two interfaces and its own orientation of the contact, which takes the strain. The learned potential PET-MAD chose each cell's endings and arrangement. Our DFT code then relaxed all but the semiconductor's middle in r²SCAN (PAW, 480 eV). A barrier joins r²SCAN's Fermi level to the bulk's HSE06 band edges through the electrostatic potential in that middle, with spin–orbit coupling in the valence edge. It is the named face's, and the interface energy is the mean of that face's and the opposite one's. The interface energy is against the bulk semiconductor and the strained contact, whose strain energy is the learned potential's, at the chemical potentials given, which are in the middle of any range that is left free, and against the pure element for any added atoms. That with no reservoir has each cell at the potentials that favour it least, of those that the two crystals allow. A relaxation has settled once its forces are under 0.12 eV/Å and the next step promises under 0.03 eV, or once they are under 0.35 eV/Å and two steps have gained under 0.03 eV.", "check_against_measurements": {"summary": "The calculated electron barriers were compared with 84 published values, for cleanly laid metals and a few silicides on 16 semiconductors, and their difference between two semiconductors under one contact was 0.42 eV off (root mean square), or 0.38 eV without two partly finished cases. Diamond, SiC, GaN and ZnO were then set aside, as their barriers had been 0.6 to 1.2 eV off in separate checks of changing the contact, and on the other eleven it was 0.30 eV off, against 0.58 eV for predicting none, with barriers that were 0.16 eV too low on average, and nearly 0.4 eV on ZnS, ZnTe and CdTe. The difference between two contacts on one III–V crystal was worse than predicting none, and so was that between two nitrides or other such compounds on Si or Ge. On Ge, counting a later comparison, six of the seven contacts that were calculated under 0.35 eV measure 0.49 to 0.60. The ordered alloys, InAs, GaSb, AlSb, AlP, BP, BAs, BeTe, CdSe, the polar faces of CdS, compound contacts on any of these but Si and Ge, hole barriers, interface energies and the effect of changing the face are unchecked.", "properties": {"electron barrier": {"bar": "missed, with an error in a change of 0.42 eV, against a bar of 0.40 and 1.50 for predicting no change, once two partly finished cases are counted", "least_change_taken_as_resolved": "0.45 eV"}}, "failed": {"a barrier's change between two contacts on one III–V crystal": "an error in a change of 0.22 eV, against a bar of 0.40 and 0.17 for predicting no change", "a barrier's change between two nitrides or other such compounds on Si or Ge": "an error in a change of 0.36 eV, against a bar of 0.40 and 0.26 for predicting no change"}}, "notes": ["with one cell, the barrier is that of the arrangement found, and another search could give a different one", "on this polar face the barrier is rough, as the potential's slope in the semiconductor's middle is followed in a straight line to the face", "every interface is clean and at 0 K; the search lets the outer 3 to 4 Å of each crystal mix, which for a reactive metal can take up most or all of the contact, as that may be only 11 Å thick", "the search is short and can miss the lowest arrangement, and the barriers have no image lowering or band bending", "the k-mesh is shifted to leave out the zone's centre, so states at a band's very edge aren't sampled; a negative barrier means that the Fermi level lies in the band, and its size is rough", "VASP supplied the band edges' small steps from the k-mesh to the true extrema, and the spin–orbit shift", "the search could add or remove outer atoms, so the element that meets the contact needn't be the one that usually ends this face"], "caution": "Some of these results are doubtful; see the notes after them.", "electron_barrier_eV": -0.11, "hole_barrier_eV": 1.52, "hse06_band_gap_eV": 1.41, "interface_energy_J_per_m2": 0.38, "interface_energy_with_no_reservoir_J_per_m2": 0.91, "values_are": "means over the cells", "cells_without_a_result": 0, "barrier_standard_error_eV": 0.14, "barrier_standard_error_is": "from the 0.14 eV by which such a contact's cells usually scatter", "chemical_potentials_against_the_elements_eV": {"Cd": -0.76, "Se": -0.76, "Pt": -0.95, "Ga": -0.47}, "cells": [{"contact_face": "(111)", "contact_strains_percent": [3.6, 3.6], "area_angstrom2": 49.1, "formula": "Cd21Ga26Pt12Se24", "electron_barrier_eV": -0.11, "hole_barrier_eV": 1.52, "interface_energy_J_per_m2": 0.38, "rough_electron_barrier_at_the_opposite_face_eV": 0.0, "k_mesh": [4, 4, 1], "largest_force_eV_per_angstrom": 0.109, "relaxation_settled": true, "thickest_mixed_layer_angstrom": 0.0, "contact_atoms": 38, "contact_atoms_over_3.6_angstrom_from_the_semiconductors": 30, "structure_from_the_learned_potential": {"lattice_angstrom": [[6.519, 3.764, 0.0], [-6.519, 3.764, 0.0], [2.176, -1.259, 41.059]], "species": ["Ga", "Ga", "Ga", "Pt", "Pt", "Pt", "Ga", "Ga", "Ga", "Ga", "Ga", "Se", "Se", "Se", "Cd", "Cd", "Cd", "Se", "Se", "Se", "Cd", "Cd", "Cd", "Se", "Se", "Se", "Cd", "Cd", "Cd", "Se", "Se", "Se", "Cd", "Cd", "Cd", "Se", "Se", "Se", "Cd", "Cd", "Cd", "Se", "Se", "Se", "Cd", "Cd", "Cd", "Se", "Se", "Se", "Cd", "Cd", "Cd", "Se", "Se", "Se", "Ga", "Ga", "Ga", "Pt", "Pt", "Pt", "Ga", "Ga", "Ga", "Ga", "Ga", "Ga", "Pt", "Pt", "Pt", "Ga", "Ga", "Ga", "Ga", "Ga", "Ga", "Pt", "Pt", "Pt", "Ga", "Ga", "Ga"], "cartesian_positions_angstrom": [[2.149, 6.294, -16.058], [0.014, 2.53, -16.059], [-2.177, 6.252, -16.059], [4.341, 5.022, -15.424], [-4.352, 5.024, -15.274], [-0.004, 5.023, -15.273], [6.469, 3.797, -14.74], [2.214, 3.796, -14.738], [-2.178, 3.715, -14.73], [2.168, 1.27, -12.811], [0.005, 5.034, -12.811], [-2.174, 4.068, -11.961], [1.928, 3.636, -11.957], [-6.28, 3.64, -11.959], [-2.171, 3.772, -9.282], [2.17, 3.764, -9.277], [0.006, 0.001, -9.278], [2.174, 1.257, -8.426], [-2.173, 1.26, -8.462], [-0.0, 5.022, -8.427], [2.173, 1.255, -5.757], [-2.173, 1.255, -5.757], [0.0, 5.018, -5.757], [-2.173, 3.764, -4.877], [0.0, 0.0, -4.877], [2.173, 3.764, -4.877], [-2.173, 3.764, -2.212], [0.0, 0.0, -2.212], [2.173, 3.764, -2.212], [2.173, 1.255, -1.332], [-2.173, 1.255, -1.332], [0.0, 5.018, -1.332], [2.173, 1.255, 1.332], [-2.173, 1.255, 1.332], [0.0, 5.018, 1.332], [-2.173, 3.764, 2.212], [0.0, 0.0, 2.212], [2.173, 3.764, 2.212], [-2.173, 3.764, 4.877], [0.0, 0.0, 4.877], [2.173, 3.764, 4.877], [2.173, 1.255, 5.757], [-2.173, 1.255, 5.757], [0.0, 5.018, 5.757], [2.172, 1.252, 8.401], [-2.174, 1.252, 8.401], [-0.001, 5.016, 8.401], [2.172, 3.762, 9.295], [-2.174, 3.762, 9.295], [6.518, 3.762, 9.295], [2.173, 3.763, 11.943], [-2.173, 3.763, 11.943], [6.519, 3.763, 11.943], [4.345, 5.018, 12.83], [-0.001, 5.018, 12.829], [2.172, 1.254, 12.829], [-0.002, 5.016, 15.353], [4.344, 5.017, 15.353], [2.172, 1.253, 15.353], [-2.174, 3.761, 16.012], [6.518, 3.761, 16.009], [2.172, 3.761, 16.012], [4.347, 2.508, 16.58], [0.0, 2.507, 16.58], [2.173, 6.272, 16.579], [-2.17, 3.772, 18.525], [0.003, 0.009, 18.522], [2.176, 3.772, 18.525], [4.347, 2.514, 19.164], [0.003, 2.517, 19.164], [-4.342, 2.514, 19.164], [-2.168, 1.261, 19.886], [0.003, 5.029, 19.885], [2.174, 1.261, 19.885], [4.319, 2.503, 21.743], [-0.0, 2.548, 21.743], [-4.321, 2.504, 21.743], [-2.159, 1.252, 22.43], [-0.001, 5.043, 22.429], [2.158, 1.253, 22.43], [-2.172, 3.772, 23.226], [0.001, 0.008, 23.107], [2.173, 3.772, 23.227]]}, "structure_relaxed_in_r2scan": {"lattice_angstrom": [[6.519, 3.764, 0.0], [-6.519, 3.764, 0.0], [2.178, -1.123, 41.129]], "species": ["Ga", "Ga", "Ga", "Pt", "Pt", "Pt", "Ga", "Ga", "Ga", "Ga", "Ga", "Se", "Se", "Se", "Cd", "Cd", "Cd", "Se", "Se", "Se", "Cd", "Cd", "Cd", "Se", "Se", "Se", "Cd", "Cd", "Cd", "Se", "Se", "Se", "Cd", "Cd", "Cd", "Se", "Se", "Se", "Cd", "Cd", "Cd", "Se", "Se", "Se", "Cd", "Cd", "Cd", "Se", "Se", "Se", "Cd", "Cd", "Cd", "Se", "Se", "Se", "Ga", "Ga", "Ga", "Pt", "Pt", "Pt", "Ga", "Ga", "Ga", "Ga", "Ga", "Ga", "Pt", "Pt", "Pt", "Ga", "Ga", "Ga", "Ga", "Ga", "Ga", "Pt", "Pt", "Pt", "Ga", "Ga", "Ga"], "cartesian_positions_angstrom": [[2.133, 6.292, -16.12], [0.032, 2.527, -16.12], [-2.176, 6.227, -16.137], [4.342, 5.021, -15.536], [-4.342, 5.026, -15.292], [-0.01, 5.025, -15.292], [6.457, 3.805, -14.81], [2.228, 3.804, -14.811], [-2.176, 3.686, -14.791], [2.171, 1.309, -12.825], [0.0, 5.074, -12.825], [-2.173, 4.168, -11.911], [1.862, 3.634, -11.907], [-6.213, 3.636, -11.909], [-2.173, 3.78, -9.28], [2.165, 3.77, -9.269], [0.007, 0.007, -9.27], [2.174, 1.266, -8.391], [-2.174, 1.268, -8.432], [-0.003, 5.031, -8.391], [2.173, 1.255, -5.757], [-2.173, 1.255, -5.757], [0.0, 5.018, -5.757], [-2.173, 3.764, -4.877], [0.0, 0.0, -4.877], [2.173, 3.764, -4.877], [-2.173, 3.764, -2.212], [0.0, 0.0, -2.212], [2.173, 3.764, -2.212], [2.173, 1.255, -1.332], [-2.173, 1.255, -1.332], [0.0, 5.018, -1.332], [2.173, 1.255, 1.332], [-2.173, 1.255, 1.332], [0.0, 5.018, 1.332], [-2.173, 3.764, 2.212], [0.0, 0.0, 2.212], [2.173, 3.764, 2.212], [-2.173, 3.764, 4.877], [0.0, 0.0, 4.877], [2.173, 3.764, 4.877], [2.173, 1.255, 5.757], [-2.173, 1.255, 5.757], [0.0, 5.018, 5.757], [2.171, 1.253, 8.421], [-2.172, 1.253, 8.421], [-0.001, 5.019, 8.421], [2.173, 3.762, 9.291], [-2.174, 3.762, 9.291], [6.518, 3.762, 9.298], [2.174, 3.748, 11.959], [-2.174, 3.749, 11.959], [6.519, 3.749, 11.97], [4.343, 5.006, 12.826], [-0.0, 5.0, 12.82], [2.176, 1.242, 12.827], [-0.001, 5.008, 15.351], [4.346, 5.001, 15.355], [2.171, 1.237, 15.355], [-2.172, 3.732, 15.976], [6.518, 3.733, 15.986], [2.17, 3.732, 15.976], [4.346, 2.476, 16.586], [-0.0, 2.472, 16.57], [2.172, 6.24, 16.586], [-2.175, 3.763, 18.493], [0.001, -0.006, 18.497], [2.178, 3.763, 18.493], [4.341, 2.514, 19.153], [0.001, 2.525, 19.148], [-4.338, 2.514, 19.153], [-2.169, 1.279, 19.923], [0.001, 5.046, 19.912], [2.171, 1.279, 19.923], [4.329, 2.514, 21.709], [0.0, 2.542, 21.706], [-4.328, 2.513, 21.709], [-2.165, 1.284, 22.46], [0.0, 5.051, 22.443], [2.166, 1.285, 22.459], [-2.177, 3.819, 23.234], [0.001, 0.039, 23.085], [2.178, 3.819, 23.234]]}}], "notes_on_the_results": {"notes": ["in cell 1 the two interfaces together are rich in the semiconductor's anions, as the search could choose among a face's endings and add atoms; a real contact with fewer to draw on could have another barrier", "at electron barriers under 0.16 eV the Fermi level is inside r²SCAN's own conduction band, whose electrons may hold the barrier up", "the search could add or remove atoms at the chemical potentials given, as if from a reservoir, and the interface energy includes what that gained; had the two crystals been their only source, with pure elements left over, the same cells would give 0.91 J/m², or less if those elements reacted in turn", "the calculated gap is 0.2 to 0.4 eV narrower than the measured one"]}, "run_times": ["structure search with the learned potential PET-MAD (83 atoms): 630 s on 16 vCPUs (AMD EPYC).", "r²SCAN relaxation in our DFT code (83 atoms): 68 s on 16 vCPUs (AMD EPYC).", "r²SCAN single point in our DFT code (83 atoms): 345 s on 16 vCPUs (AMD EPYC)."]}